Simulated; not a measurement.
{"formula": "Zn(OH)2", "space_group": "P2_12_12_1", "property": "relaxed structure and formation energy", "method": {"name": "r²SCAN", "program": "dft", "known_error": "On oxides and halides in our tests, it missed measured formation enthalpies by 0.07 eV per atom and volumes by 1% on average. Its competing phases and elements may have used one too. Put on one zero, their energies agreed within 0.13 meV per atom in nine of ten, but about one magnetic run in fifty ended in another state."}, "notes": ["A learned potential took the relaxation's first steps, and DFT finished it. No distortion of lower symmetry was looked for, except any that an order of spins or orbitals brings, so the crystal may be unstable against one.", "The hull is built from a list of measured and predicted phases of these elements, in the same method. Most of those were relaxed by a learned potential and then loosely by DFT, which in a few left the potential's cell as it was.", "The formation energy leaves out zero-point energy, which matters with so much hydrogen.", "A label such as O1 counts that element's sites, in the structure's order.", "The formation energy is relative to hcp Zn, O₂ molecules and H₂ molecules.", "The gap in r²SCAN is typically 20 to 30% too narrow, by our tests."], "values": {"formation_energy_eV_per_atom": -1.281, "energy_above_hull_meV_per_atom": 1, "cohesive_energy_eV_per_atom": 3.65, "band_gap_eV": 3.51, "gap_is_direct": true, "least_direct_gap_eV": 3.51, "density_g_per_cm3": 3.18, "volume_Å3_per_atom": 10.39, "magnetic_order": "none", "dimensions_of_bonding": 3, "is_polar": false, "nearest_neighbours_Å": {"O–H": 0.98, "Zn–O": 1.94}, "neighbours": {"Zn": "4 O (1 at 1.94, 2 at 1.96 and 1 at 1.98 Å) [ZnO₄ tetrahedron]", "O1": "1 H at 0.98 Å and 2 Zn at 1.96 Å (Zn–O–Zn 117°)", "O2": "1 H at 0.99 Å and 2 Zn at 1.94 and 1.98 Å (Zn–O–Zn 117°)", "H1": "1 O at 0.99 Å, facing 1 O at 1.75 Å (O–H···O 172°)", "H2": "1 O at 0.98 Å, facing 1 O at 1.78 Å (O–H···O 162°)"}, "shortest_distances_of_other_pairs_Å": {"Zn–Zn": 3.34}, "lowest_mixture_of_other_formulas": [{"formula": "H2O", "space_group": "Cmc2_1", "share_of_atoms": 0.6, "formation_energy_eV_per_atom": -1.045, "structure_is_from": "the Materials Project"}, {"formula": "ZnO", "space_group": "P6_3mc", "share_of_atoms": 0.4, "formation_energy_eV_per_atom": -1.636, "structure_is_from": "the Materials Project"}], "energy_above_that_mixture_meV_per_atom": 1}, "measured": ["Measured: density 3.053 g/cm³ (ε).", "Measured: density 3.05 g/cm³ (orthorhombic, 298 K).", "Measured: formation enthalpy -641.9 kJ/mol, or -1.331 eV/atom (single crystal, 298 K).", "Measured: formation enthalpy -641.9 kJ/mol (single crystal, 298 K).", "Measured: formation enthalpy -153.74 kcal/mol (ε, 298.15 K).", "Measured: volume 10.65 Å³/atom (5 K, diffraction).", "Measured: volume 10.72 Å³/atom (298 K, diffraction).", "Measured: volume 10.69 Å³/atom (diffraction)."], "structure": {"cell": {"a": 4.921, "b": 5.236, "c": 8.063}, "sites": [["Zn", "4a", 0.0617, 0.1561, 0.1268], ["O", "4a", 0.1349, 0.6107, 0.5821], ["O", "4a", 0.1872, 0.836, 0.2201], ["H", "4a", 0.143, 0.1376, 0.7827], ["H", "4a", 0.1953, 0.4366, 0.6086]], "relaxed_in": "r²SCAN", "before_relaxation": {"source": "a calculated one from the Materials Project", "space_group": "P2_12_12_1", "cell": {"a": 4.873, "b": 5.192, "c": 8.108}, "sites": [["Zn", "4a", 0.0654, 0.1499, 0.1258], ["O", "4a", 0.1315, 0.6097, 0.583], ["O", "4a", 0.1903, 0.8288, 0.2217], ["H", "4a", 0.1392, 0.1429, 0.7863], ["H", "4a", 0.1944, 0.4347, 0.6132]]}}, "notes_on_the_results": {"notes": ["Through its 4 O, Zn shares corners with 4 Zn (Zn–O–Zn 117°).", "Another structure of this formula, a measured one (COD 9012356) in space group P2_12_12_1 too, lies 1 meV per atom below the crystal, which counts as a tie, and has nearly the same volume.", "No moments survive from a start with parallel spins.", "The band gap is direct, at Γ."]}, "run_times": {"relaxation_and_ground_state": ["The learned potential PET-MAD, first guess at the structure, which DFT may not use (20 atoms): 14 s on 4 vCPUs (AMD EPYC).", "r²SCAN single point, 2 runs (20 atoms): 15 s (48 k-points, spin-polarised) and 25 s (192 k-points) on 4 vCPUs (AMD EPYC).", "r²SCAN relaxation (20 atoms, 48 k-points, 6 steps): 24 s on 4 vCPUs (AMD EPYC).", "r²SCAN single point with band energies (20 atoms, 48 k-points, bands at 80 k-points): 9 s on 16 vCPUs (AMD EPYC).", "r²SCAN single point with band energies (20 atoms, 48 k-points, bands at 4 k-points): 13 s on 4 vCPUs (AMD EPYC).", "Together these used 8.5 vCPU-minutes."]}}